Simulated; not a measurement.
{"formula": "MgZn2Al", "space_group": "P4/mmm", "property": "orbital make-up of the electronic states", "method": {"name": "r²SCAN, with Löwdin's projections of the states", "program": "our DFT code", "known_error": "In our tests on 61 crystals, our DFT code and VASP agreed within 0.05 eV on a centre and 1 point on a share nine times in ten, but another choice of orbitals often changes a share by 10 to 60% of itself, and typically moves a centre by 0.1 eV, or by 0.3 for an early metal's d and 0.7 for a metal's p."}, "notes": ["Our DFT code projects the states on free atoms' orbitals, made orthogonal by Löwdin's method, and our own script averages over energy, so counts and shares are approximate.", "A shell's centre is the mean energy of the middle 80% of its filled states, over all its element's atoms, and its marks are the means around their 10% and 90% points. Its count includes its share of the bonds, so a formally empty shell has one too.", "In our tests against measurement (in arXiv:1505.05245 and arXiv:2007.11150), r²SCAN put the d states of Zn and Cd 1.6 to 3.2 eV too high.", "Energies are from the Fermi level, and states are counted down to −17 eV. A shell may have gaps between its marks, so its centre is a mean and needn't be a level. Weight in a distant band can pull a mark far out, and the centre too.", "Densities of states are of both spins, and are converged to about 5%, except beside narrow peaks and in dips. Those at the Fermi level are averaged over about 0.1 eV, so beside a steep edge they take in its tail."], "caution": "Some of these results are doubtful; see the notes after them.", "values": {"filled_shells": {"Zn 3d": {"electrons_per_atom": 10.0, "centre_eV": -7.78, "lower_mark_eV": -8.1, "upper_mark_eV": -7.5}, "Al 3p": {"electrons_per_atom": 3.3, "centre_eV": -3.54, "lower_mark_eV": -7.7, "upper_mark_eV": -0.7}}, "states_at_the_fermi_level_per_eV_per_atom": 0.29, "mean_states_per_eV_per_atom_in_ranges_from_the_fermi_level": {"−1.5 to 0 eV": 0.31, "−0.3 to 0 eV": 0.29, "0 to 0.3 eV": 0.29, "0 to 1.5 eV": 0.31}, "shares_at_the_fermi_level_percent": {"Al 3p": 36, "Zn 3d": 2, "the rest": 63}, "states_at_the_fermi_level_per_eV_per_atom_of_its_element": {"Zn 3d": 0.01, "Al 3p": 0.42}}, "structure": {"cell": {"a": 4.079, "c": 3.906}, "sites": [["Mg", "1a", 0, 0, 0], ["Zn", "2e", 0, 0.5, 0.5], ["Al", "1c", 0.5, 0.5, 0]], "relaxed_in": "r²SCAN", "starting_structure": "a calculated one from the Alexandria database"}, "ground_state": {"method": "r²SCAN", "program": "our DFT code", "energy_above_hull_meV_per_atom": 112, "magnetic_order": "none"}, "notes_on_the_results": {"notes": ["Within 1.5 eV of the Fermi level the density of states, per eV and atom and averaged over about 0.1 eV, is highest (0.33) at +1.00 eV. Within 1.5 eV of the Fermi level it is lowest (0.29) at −0.05 eV.", "The rest of the states lies in shells that aren't named, such as most elements' outer s, or in no orbital, as between the atoms. At the Fermi level it is so large that the named shells are a poor description. Most metals' empty p shells aren't projected on, so their neighbours' counts and shares take in part of that weight."]}, "run_times": {"this_property": ["Our DFT code, r²SCAN single point with density of states (4 atoms, 9×9×9 k-mesh, 4,352-point k-mesh for the density of states): 17 s on 4 vCPUs (AMD EPYC)."]}}